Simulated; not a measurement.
{"formula": "Rb2KNpO5", "space_group": "Immm", "property": "orbital make-up of the electronic states", "method": {"name": "r²SCAN, with Löwdin's projections of the states", "program": "our DFT code", "known_error": "In our tests on 61 crystals, our DFT code and VASP agreed within 0.05 eV on a centre and 1 point on a share nine times in ten, but another choice of orbitals often changes a share by 10 to 60% of itself, and typically moves a centre by 0.1 eV, or by 0.3 for an early metal's d and 0.7 for a metal's p."}, "notes": ["Our DFT code projects the states on free atoms' orbitals, made orthogonal by Löwdin's method, and our own script averages over energy, so counts and shares are approximate.", "A shell's centre is the mean energy of the middle 80% of its filled states, over all its element's atoms, and its marks are the means around their 10% and 90% points. Its count includes its share of the bonds, so a formally empty shell has one too.", "What a shell has below the lowest energy that is counted, as in the 2s bands of N, O and F, is left out, so its count can be short.", "Energies are from the valence-band top, and states are counted down to −12 eV, or −17 for Rb 4p and K 3p. A shell may have gaps between its marks, so its centre is a mean and needn't be a level. Weight in a distant band can pull a mark far out, and the centre too.", "In reality the 5f states of Np are much changed by spin–orbit coupling and by correlation, which are left out, so their figures are only a rough guide.", "The shares of the highest filled and the lowest empty state are means over any states that are degenerate with them. Those within 0.3 eV can differ, since a flatter band nearby can outweigh that state.", "The rest of the states lies in shells that aren't named, such as most elements' outer s, or in no orbital, as between the atoms. Most metals' empty p shells aren't projected on, so their neighbours' counts and shares take in part of that weight.", "The d shell of Np is wide enough to take in part of the neighbours' states, so its weight in the filled states can be too high.", "These states are calculated without spin–orbit coupling, which would split Rb 4p.", "The remaining notes are on the crystal's structure and ground state.", "Where empty 5f levels set the gap, that in r²SCAN can be far narrower than a hybrid functional's, and we haven't tested it against measurement.", "With spin–orbit coupling a gap in r²SCAN is usually too narrow, so it needn't be nearer the real one than the gap without."], "values": {"filled_shells": {"Rb 4p": {"electrons_per_atom": 5.9, "centre_eV": -9.85, "lower_mark_eV": -10.2, "upper_mark_eV": -9.7}, "K 3p": {"electrons_per_atom": 6.0, "centre_eV": -12.64, "lower_mark_eV": -12.8, "upper_mark_eV": -12.6}, "Np 6d": {"electrons_per_atom": 1.8, "centre_eV": -3.19, "lower_mark_eV": -4.1, "upper_mark_eV": -2.4}, "Np 5f": {"electrons_per_atom": 3.5, "centre_eV": -2.03, "lower_mark_eV": -2.8, "upper_mark_eV": -0.6}, "O 2p": {"electrons_per_atom": 4.7, "centre_eV": -2.0, "lower_mark_eV": -3.4, "upper_mark_eV": -0.4}}, "shares_within_0.3_eV_of_the_valence_band_top_percent": {"O 2p": 80, "Np 5f": 11, "the rest": 9}, "shares_within_0.3_eV_of_the_conduction_band_bottom_percent": {"Np 5f": 100}, "shares_of_the_highest_filled_state_percent": {"O 2p": 79, "Np 5f": 11, "the rest": 10}, "shares_of_the_lowest_empty_state_percent": {"Np 5f": 100}}, "structure": {"cell": {"a": 4.324, "b": 6.222, "c": 13.013}, "sites": [["Rb", "4i", 0, 0, 0.276], ["K", "2b", 0, 0.5, 0.5], ["Np", "2d", 0.5, 0, 0.5], ["O", "2c", 0.5, 0.5, 0], ["O", "8l", 0, 0.2803, 0.1066]], "relaxed_in": "r²SCAN", "starting_structure": "a calculated one from the Alexandria database"}, "ground_state": {"method": "r²SCAN", "program": "our DFT code", "energy_above_hull_meV_per_atom": 14, "magnetic_order": "none"}, "notes_on_the_results": {"notes": ["The highest energy at which Rb 4p holds most of the states is −9.57 eV, and the next band begins 5.60 eV above that. The highest energy at which K 3p holds most of the states is −12.52 eV, and the next band begins 2.25 eV above that."]}, "run_times": {"this_property": ["Our DFT code, r²SCAN single point with density of states (9 atoms, 6×6×6 k-mesh, 14×14×14 k-mesh for the density of states): 26 s on 16 vCPUs (Intel Xeon)."]}}